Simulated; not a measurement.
{"formula": "NdIr2", "space_group": "Fd-3m", "property": "orbital make-up of the electronic states", "method": {"name": "r²SCAN, with Löwdin's projections of the states", "program": "our DFT code", "known_error": "In our tests on 61 crystals, our DFT code and VASP agreed within 0.05 eV on a centre and 1 point on a share nine times in ten, but another choice of orbitals often changes a share by 10 to 60% of itself, and typically moves a centre by 0.1 eV, or by 0.3 for an early metal's d and 0.7 for a metal's p."}, "notes": ["Our DFT code projects the states on free atoms' orbitals, made orthogonal by Löwdin's method, and our own script averages over energy, so counts and shares are approximate.", "A shell's centre is the mean energy of the middle 80% of its filled states, over all its element's atoms, and its marks are the means around their 10% and 90% points. Its count includes its share of the bonds, so a formally empty shell has one too.", "Energies are from the Fermi level, and states are counted down to −12 eV, or −17 for Nd 5d. A shell may have gaps between its marks, so its centre is a mean and needn't be a level. Weight in a distant band can pull a mark far out, and the centre too.", "Densities of states are of both spins, and are converged to about 5%, except beside narrow peaks and in dips. Those at the Fermi level are averaged over about 0.1 eV, so beside a steep edge they take in its tail.", "The rest of the states lies in shells that aren't named, such as most elements' outer s, or in no orbital, as between the atoms. Most metals' empty p shells aren't projected on, so their neighbours' counts and shares take in part of that weight.", "The d shell of Nd is wide enough to take in part of the neighbours' states, so its weight in the filled states and at the Fermi level can be too high.", "These states are calculated without spin–orbit coupling, which would split Ir 5d.", "The remaining notes are on the crystal's structure and ground state.", "Nd is calculated as trivalent, with its 4f electrons held in the core, so their moment and levels are left out. Its PAW file is pslibrary's, regenerated with an added f projector that was set by agreement with VASP.", "The ground state's values with spin–orbit coupling are our DFT code's without it, plus the changes that VASP finds in r²SCAN, since our DFT code can't add it with our PAW files that hold 4f electrons in the core."], "values": {"filled_shells": {"Nd 5d": {"electrons_per_atom": 2.3, "centre_eV": -2.96, "lower_mark_eV": -5.4, "upper_mark_eV": -0.8}, "Ir 5d": {"electrons_per_atom": 7.9, "centre_eV": -2.8, "lower_mark_eV": -5.0, "upper_mark_eV": -0.6}}, "states_at_the_fermi_level_per_eV_per_atom": 0.4, "mean_states_per_eV_per_atom_in_ranges_from_the_fermi_level": {"−1.5 to 0 eV": 1.11, "−0.3 to 0 eV": 1.06, "0 to 0.3 eV": 0.41, "0 to 1.5 eV": 0.58}, "shares_at_the_fermi_level_percent": {"Ir 5d": 68, "Nd 5d": 24, "the rest": 8}, "states_at_the_fermi_level_per_eV_per_atom_of_its_element": {"Nd 5d": 0.29, "Ir 5d": 0.4}}, "structure": {"origin_choice": 2, "cell": {"a": 7.648}, "sites": [["Nd", "8a", 0.125, 0.125, 0.125], ["Ir", "16d", 0.5, 0.5, 0.5]], "relaxed_in": "r²SCAN", "starting_structure": "a measured one from the Crystallography Open Database"}, "ground_state": {"method": "r²SCAN", "program": "our DFT code", "energy_above_hull_meV_per_atom": 0, "magnetic_order_without_4f_moments": "none"}, "notes_on_the_results": {"notes": ["Within 1.5 eV of the Fermi level the density of states, per eV and atom and averaged over about 0.1 eV, is highest (1.81) at −1.05 eV. It stays above half of that from −1.33 to −0.68 eV. Within 1.5 eV of the Fermi level it is lowest (0.33) at +0.05 eV.", "The remaining notes are on the crystal's structure and ground state.", "Spin–orbit coupling takes the ground state's density of states at the Fermi level from 0.40 to 0.54 per eV per atom."]}, "run_times": {"this_property": ["Our DFT code, r²SCAN single point with density of states (6 atoms, 8×8×8 k-mesh, 15×15×15 k-mesh for the density of states): 21 s on 4 vCPUs (AMD EPYC)."]}}